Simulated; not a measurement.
{"material": "amorphous SiO₂/largely crystalline HfO₂ with an oxide layer of 75% Ba and 25% Ag", "family": "dipole layers between amorphous silica and largely crystalline hafnia", "design": {"dopant": "Ba", "codopant": "Ag", "share": 25}, "added_cations_1e14_per_cm2": {"Ag": 1.81, "Ba": 5.44}, "method": "Learned potentials made this structure. NEP89 quenched the two films, and PET-MAD relaxed them, and then, with every mass set to 25 u, melted the middle of the stack at 5000 K, held it at 3200 K for 4.5 ps, cooled it to 1400 K in 9 ps and then to 100 K, and relaxed it. r²SCAN at 500 eV (PAW, Γ point, dipole correction) then relaxed it for up to 12 steps, towards 0.12 eV/Å. Atoms tagged 0 stayed where the potentials put them, and those tagged 2 moved as one body. The undoped stacks' and crystalline oxides' values were calculated beforehand in the DFT code, with the same PAW files. A threshold shift is the vacuum step of a blank, which is the same stack with a layer of HfO₂, less this stack's.", "check_against_measurements": "This method missed its check: for six elements, differences between mean shifts were 0.32 V off, where 0.25 was allowed and predicting no change gives 0.44. That supports a large change's direction, and not its size. The other quantities are unchecked. No measured shift was compared for Ag. No measured shift was compared for Ba.", "limits": "There is no silicon channel, gate metal or fixed charge, and the layer was put at the interface by hand. The potentials have no explicit long-range electrostatics. PET-MAD's energies favour large dipoles more than r²SCAN's do, so it probably exaggerates differences between layers. The slab's free faces can set its gap. The melt's height is fixed by an assumed volume for each oxide, which the added thickness mostly repeats.", "note": "This is one small glass. Its step scatters from glass to glass by 0.6 to 1.2 V, depending on the layer, so only the mean of many is a prediction. A state's shares are as the DFT code divides it among the atoms, and another division would give other shares.", "zero_of_the_shifts": "The blank only adds HfO₂ to HfO₂, which should shift nothing, yet its vacuum step lies 0.26 ± 0.05 V from that of the stack with no layer, for an unknown cause. So the zero of these shifts is unsure by about that much, and those from the blank were mostly more negative than the measured ones.", "threshold_shift_of_all_cells_V": {"mean": -1.365, "standard_error": 0.095, "cells": 126, "mean_from_the_stack_with_no_layer": -1.102}, "r2SCAN": {"vacuum_step_hafnia_less_silica_eV": -0.468, "slab_gap_eV": 2.491, "highest_filled_state_shares": {"Si": 0.0, "O": 0.77, "Hf": 0.03, "Ag": 0.2, "Ba": 0.0}, "lowest_empty_state_shares": {"Si": 0.01, "O": 0.36, "Hf": 0.03, "Ag": 0.48, "Ba": 0.12}, "threshold_shift_V": -1.316, "largest_force_left_eV_per_angstrom": 0.094, "dopants": {"Ag": {"effective_coordination_number": 3.42, "oxygen_bond_angstrom": 2.372, "share_of_its_oxygens_on_Si": 0.25, "share_of_its_oxygens_on_Hf": 0.75}, "Ba": {"effective_coordination_number": 4.96, "oxygen_bond_angstrom": 2.666, "share_of_its_oxygens_on_Si": 0.39, "share_of_its_oxygens_on_Hf": 0.7}}, "Si_O_Si_bridges": 45, "oxygens_on_one_Si": 6, "O_O_bonds": 0}, "structure_from_the_learned_potentials": {"cell_angstrom": [10.5, 10.5, 30.0], "elements": "Si Si Si O O Si O Si O O O O O Si O Si O Si O O O Si O O Si O O O O O Si Si Si O Si Si O Si O O O O Si O Si O O O O O Si Si O O O Si Si O O O Si O O Si O O O O O O O O O O Hf O Hf Hf Hf O O Hf O O O O O O Hf Hf O Hf Hf O O Hf Hf O O Hf Hf Hf O O O Hf O Hf O Hf Hf O O O O O Hf O O Hf O O O O O O O O O O Hf O O O O O Hf O O Hf O O O Hf Ag O O Ba Ba O Ag O Ba Ba Ba O O O Ba", "tags": "011111111000010101011101111100100011001111100111110000000001000010010111211122221121122112212122121221212111221211121122111121211211222121222221111111111111111", "positions_angstrom": [[6.223, 4.49, 6.807], [6.332, 4.405, 9.87], [8.365, 2.553, 10.994], [4.274, 3.1, 12.435], [9.643, 7.425, 13.171], [1.288, 5.572, 11.169], [0.936, 4.926, 9.731], [10.254, 6.022, 13.724], [0.259, 5.219, 12.398], [4.187, 0.811, 6.156], [7.568, 8.087, 6.258], [6.368, 3.982, 8.335], [7.666, 4.291, 6.059], [6.199, 8.843, 12.014], [9.73, 7.758, 7.739], [4.673, 1.562, 12.24], [4.166, 2.169, 8.35], [7.382, 1.92, 13.725], [9.373, 4.705, 7.993], [8.535, 2.3, 12.586], [3.54, 0.747, 13.08], [3.25, 9.637, 12.874], [4.89, 8.663, 6.611], [0.875, 6.348, 14.853], [9.028, 8.302, 11.977], [7.358, 5.628, 9.834], [8.566, 7.556, 10.641], [6.49, 9.823, 10.787], [3.679, 10.112, 8.45], [10.27, 10.38, 7.467], [7.363, 10.485, 9.61], [9.988, 9.17, 8.481], [6.169, 7.696, 7.067], [6.127, 0.39, 8.632], [7.087, 7.172, 10.027], [4.231, 4.69, 12.022], [9.416, 6.224, 5.71], [9.2, 7.764, 6.204], [9.572, 3.341, 10.287], [2.666, 4.979, 11.709], [4.625, 5.477, 13.343], [10.304, 9.257, 11.548], [1.198, 8.762, 10.73], [8.571, 9.499, 9.158], [10.389, 3.931, 9.006], [6.085, 7.389, 11.295], [8.239, 1.193, 10.17], [6.925, 3.272, 10.837], [1.33, 7.172, 10.967], [4.823, 9.048, 12.814], [9.216, 4.729, 6.363], [3.746, 9.859, 6.83], [6.428, 7.874, 8.69], [5.076, 3.48, 6.201], [2.205, 9.547, 6.289], [0.645, 10.102, 6.134], [0.906, 2.618, 6.464], [0.977, 9.071, 9.101], [0.717, 1.18, 5.662], [4.948, 4.852, 10.561], [3.995, 2.358, 6.73], [5.842, 6.102, 6.769], [2.51, 2.918, 6.338], [4.596, 0.791, 9.113], [4.515, 1.095, 10.689], [0.59, 2.769, 8.084], [10.373, 3.712, 5.787], [2.489, 9.467, 11.401], [10.183, 8.895, 5.438], [8.132, 1.004, 14.868], [6.14, 1.194, 12.872], [7.696, 8.912, 12.762], [9.763, 4.659, 22.74], [2.891, 6.123, 18.758], [7.935, 4.629, 19.075], [1.052, 6.274, 20.75], [1.014, 0.524, 23.032], [6.263, 8.432, 24.129], [2.759, 3.186, 24.132], [6.263, 9.906, 22.74], [2.855, 0.985, 18.858], [9.7, 2.155, 20.456], [6.262, 1.934, 22.547], [1.04, 3.384, 20.706], [4.48, 5.972, 20.885], [4.511, 1.889, 24.505], [1.013, 1.894, 24.505], [2.552, 8.887, 19.193], [6.315, 2.024, 20.386], [9.762, 3.188, 24.132], [2.764, 9.909, 22.746], [9.602, 7.335, 20.39], [6.26, 3.185, 24.131], [0.881, 4.686, 17.037], [1.013, 7.142, 24.505], [9.766, 8.437, 24.134], [4.379, 10.114, 19.13], [2.763, 1.936, 22.546], [6.682, 3.126, 14.528], [4.512, 0.522, 23.031], [4.51, 5.771, 23.025], [9.795, 5.958, 16.546], [6.266, 7.183, 22.543], [4.583, 3.284, 20.419], [8.008, 1.89, 24.503], [1.061, 10.344, 18.949], [4.784, 8.447, 20.226], [2.793, 2.275, 20.45], [8.014, 7.139, 24.498], [1.012, 5.776, 23.029], [6.286, 7.144, 20.453], [1.009, 4.336, 24.558], [8.052, 0.824, 20.926], [2.678, 3.585, 18.799], [9.774, 3.662, 18.988], [4.511, 4.33, 24.553], [1.042, 4.759, 19.154], [10.379, 8.864, 19.525], [9.769, 1.938, 22.548], [2.763, 8.435, 24.132], [4.478, 0.778, 20.934], [7.938, 3.284, 20.612], [9.241, 7.813, 16.352], [7.822, 8.31, 20.039], [8.011, 4.332, 24.554], [8.212, 4.79, 17.006], [9.765, 9.909, 22.745], [8.024, 5.898, 20.866], [6.116, 0.702, 18.863], [6.262, 4.656, 22.74], [2.949, 7.28, 20.368], [9.746, 6.174, 18.73], [4.514, 7.137, 24.498], [2.761, 7.186, 22.545], [9.773, 7.188, 22.546], [4.62, 9.75, 17.211], [8.011, 5.771, 23.027], [0.989, 10.264, 16.934], [2.759, 4.658, 22.743], [8.012, 0.521, 23.032], [4.515, 9.579, 24.556], [8.011, 9.581, 24.557], [1.015, 9.584, 24.562], [4.522, 4.628, 18.779], [0.612, 2.344, 17.247], [1.042, 0.802, 20.864], [4.502, 4.412, 16.772], [2.798, 8.282, 16.472], [10.244, 9.676, 14.81], [2.37, 9.075, 14.053], [8.643, 2.867, 16.058], [6.343, 3.365, 18.63], [5.42, 1.829, 16.594], [6.478, 5.569, 15.104], [8.198, 9.743, 18.065], [6.222, 5.975, 18.825], [9.895, 1.062, 18.752], [9.129, 5.27, 14.597], [2.642, 4.43, 15.018]]}, "structure_after_r2SCAN": {"cell_angstrom": [10.5, 10.5, 30.0], "elements": "Si Si Si O O Si O Si O O O O O Si O Si O Si O O O Si O O Si O O O O O Si Si Si O Si Si O Si O O O O Si O Si O O O O O Si Si O O O Si Si O O O Si O O Si O O O O O O O O O O Hf O Hf Hf Hf O O Hf O O O O O O Hf Hf O Hf Hf O O Hf Hf O O Hf Hf Hf O O O Hf O Hf O Hf Hf O O O O O Hf O O Hf O O O O O O O O O O Hf O O O O O Hf O O Hf O O O Hf Ag O O Ba Ba O Ag O Ba Ba Ba O O O Ba", "tags": "011111111000010101011101111100100011001111100111110000000001000010010111211122221121122112212122121221212111221211121122111121211211222121222221111111111111111", "positions_angstrom": [[6.223, 4.49, 6.807], [6.355, 4.414, 9.867], [8.389, 2.549, 10.965], [4.286, 3.096, 12.4], [9.761, 7.382, 13.102], [1.335, 5.568, 11.077], [0.999, 4.919, 9.637], [10.323, 5.922, 13.574], [0.225, 5.17, 12.195], [4.187, 0.811, 6.156], [7.568, 8.087, 6.258], [6.368, 3.982, 8.335], [7.666, 4.291, 6.059], [6.253, 8.844, 12.007], [9.73, 7.758, 7.739], [4.683, 1.557, 12.219], [4.166, 2.169, 8.35], [7.421, 1.836, 13.662], [9.373, 4.705, 7.993], [8.579, 2.197, 12.528], [3.548, 0.738, 13.06], [3.289, 9.624, 12.812], [4.89, 8.663, 6.611], [1.006, 6.13, 14.664], [9.081, 8.269, 11.96], [7.376, 5.636, 9.808], [8.601, 7.546, 10.617], [6.559, 9.851, 10.806], [3.679, 10.112, 8.45], [10.27, 10.38, 7.467], [7.377, 10.504, 9.593], [9.988, 9.17, 8.481], [6.169, 7.696, 7.067], [6.127, 0.39, 8.632], [7.116, 7.178, 10.015], [4.256, 4.698, 11.992], [9.416, 6.224, 5.71], [9.2, 7.764, 6.204], [9.604, 3.358, 10.294], [2.69, 4.984, 11.683], [4.687, 5.469, 13.304], [10.34, 9.253, 11.526], [1.231, 8.759, 10.713], [8.571, 9.499, 9.158], [10.389, 3.931, 9.006], [6.108, 7.406, 11.269], [8.254, 1.25, 10.05], [6.964, 3.305, 10.851], [1.386, 7.169, 10.908], [4.868, 9.067, 12.786], [9.216, 4.729, 6.363], [3.746, 9.859, 6.83], [6.428, 7.874, 8.69], [5.076, 3.48, 6.201], [2.205, 9.547, 6.289], [0.645, 10.102, 6.134], [0.906, 2.618, 6.464], [0.977, 9.071, 9.101], [0.717, 1.18, 5.662], [4.961, 4.853, 10.528], [3.995, 2.358, 6.73], [5.842, 6.102, 6.769], [2.51, 2.918, 6.338], [4.596, 0.791, 9.113], [4.509, 1.082, 10.678], [0.59, 2.769, 8.084], [10.373, 3.712, 5.787], [2.538, 9.481, 11.334], [10.183, 8.895, 5.438], [8.113, 0.848, 14.767], [6.147, 1.163, 12.813], [7.745, 8.852, 12.758], [10.01, 4.378, 22.467], [3.112, 5.888, 18.486], [8.147, 4.368, 18.852], [1.295, 6.001, 20.498], [1.261, 0.243, 22.76], [6.51, 8.151, 23.857], [3.006, 2.905, 23.86], [6.51, 9.625, 22.468], [3.118, 0.726, 18.58], [9.919, 1.9, 20.195], [6.51, 1.653, 22.275], [1.262, 3.108, 20.455], [4.716, 5.689, 20.596], [4.758, 1.608, 24.232], [1.26, 1.613, 24.233], [2.766, 8.631, 18.96], [6.539, 1.752, 20.124], [10.01, 2.907, 23.86], [3.011, 9.628, 22.474], [9.838, 7.093, 20.134], [6.507, 2.904, 23.859], [1.062, 4.413, 16.812], [1.26, 6.861, 24.233], [10.013, 8.156, 23.862], [4.6, 9.821, 18.867], [3.01, 1.655, 22.274], [6.747, 3.044, 14.459], [4.76, 0.241, 22.759], [4.758, 5.49, 22.753], [10.001, 5.766, 16.355], [6.513, 6.902, 22.27], [4.81, 3.01, 20.193], [8.256, 1.608, 24.231], [1.295, 10.101, 18.715], [5.01, 8.167, 19.968], [3.027, 1.997, 20.189], [8.261, 6.858, 24.226], [1.259, 5.494, 22.757], [6.523, 6.889, 20.191], [1.256, 4.055, 24.286], [8.284, 0.538, 20.63], [2.908, 3.333, 18.568], [9.979, 3.41, 18.748], [4.758, 4.049, 24.281], [1.251, 4.488, 18.926], [10.61, 8.607, 19.247], [10.016, 1.657, 22.276], [3.011, 8.154, 23.86], [4.721, 0.49, 20.666], [8.156, 3.012, 20.378], [9.529, 7.65, 16.209], [8.058, 8.045, 19.786], [8.258, 4.051, 24.282], [8.415, 4.615, 16.817], [10.012, 9.628, 22.473], [8.257, 5.637, 20.593], [6.305, 0.453, 18.58], [6.509, 4.375, 22.468], [3.18, 7.01, 20.106], [10.018, 5.928, 18.5], [4.761, 6.856, 24.226], [3.009, 6.905, 22.273], [10.02, 6.907, 22.274], [4.852, 9.362, 16.972], [8.259, 5.49, 22.755], [1.284, 10.146, 16.692], [3.007, 4.377, 22.471], [8.26, 0.24, 22.76], [4.762, 9.298, 24.284], [8.258, 9.3, 24.285], [1.262, 9.303, 24.29], [4.742, 4.387, 18.591], [0.931, 2.046, 16.918], [1.3, 0.525, 20.596], [4.688, 4.208, 16.58], [2.907, 8.009, 16.258], [10.357, 9.619, 14.704], [2.388, 9.009, 13.939], [8.845, 2.651, 15.942], [6.555, 3.117, 18.398], [5.502, 1.561, 16.378], [6.573, 5.45, 15.127], [8.401, 9.556, 17.877], [6.442, 5.74, 18.55], [10.144, 0.822, 18.499], [9.191, 5.175, 14.423], [2.792, 4.185, 14.9]]}, "run_times": ["melt and quench of 2 cells with the learned potential PET-MAD, 64 runs (159 atoms): 2,078 to 5,082 s each on 4 vCPUs (AMD EPYC, Intel Xeon).", "r²SCAN relaxation, 126 runs (159 atoms): 127 to 819 s each on 16 vCPUs (AMD EPYC, Intel Xeon).", "HSE06 single point, 4 runs (159 atoms): 568 to 1,014 s each on 16 vCPUs (AMD EPYC, Intel Xeon)."]}